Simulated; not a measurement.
{"film": "amorphous InGaZnO₄ (cooled at 270 K/ps)", "defect": "an oxygen vacancy", "method": "Plane-wave PAW DFT in VASP 6.6.1, with the potentials In_d, Ga_d_GW, Zn, O and H, at 450 eV, in a periodic amorphous cell of about 72 metal atoms, made self-consistent at the one k-point (¼, ¼, ¼). Each run begins with a rough one in PBEsol, which in a charged cell gives a BRMIX warning, as it starts from neutral atoms. Every run is a single point at a structure that r²SCAN relaxed in our DFT code, in a cell that a learned potential had quenched. A defect's structure is a minimum from a search about one site. It needn't be the lowest there, nor its charge the stable one. The cell has one defect for about 100 O, and a uniform background cancels any charge. Its O are matched to the perfect film's by the least movement, which also names any vacant site, and a distance from the defect is from the nearest of that site and its H. r²SCAN and LAK are meta-GGAs, and HSE06 is a screened hybrid. A shift is a core electron's binding energy, as XPS sees it, less its element's mean in the perfect cell. An initial-state shift has no hole, and is that of the depth of r²SCAN's 1s level, for the metals too. A shift with the hole comes from the cost in total energy of taking an electron from one atom's O 1s, In 3d, Ga 2p or Zn 2p shell and out of the cell, while the valence electrons relax, without spin, and the atoms and the other core electrons are held. That cost less the 1s level's depth is set against its mean over eight O, or two atoms of that metal, drawn at random from the perfect cell, and the difference is added to the initial-state shift. A defect's cell is aligned with the perfect one on the levels of the half of the atoms that lie furthest from the defect. The atoms described are any hydroxyl's O, the nearest metal to any H on metal and, where electrons are trapped, the nearby metal or pair of metals whose spheres gain most s electrons in r²SCAN. Beside an H, those must also match the metals that hold the electrons in our DFT code. If that leaves no O or no metal, the most changed one is added, which is that within 4 Å whose 1s level the defect moves most, up or down. In, Ga and Zn count as bonded to O within 2.65, 2.35 and 2.5 Å, and to H within 2.45, 2.2 and 2.25, and H to O within 1.3.", "film's_making": "The film is modelled by 8 cubic, periodic and stoichiometric cells of 168 atoms, with no surface and no hydrogen of their own. A learned potential cooled each from a melt, at 270 K/ps from 1,900 to 700 K, at no pressure. r²SCAN relaxed the cells to zero pressure, though a cube keeps a shear stress of about 1 GPa, and aged them: it put a vacancy (neutral, and +2) or a proton at each O, or a hydride beside each metal atom, relaxed, undid that and relaxed again, and kept any form that was over 0.04 eV lower with no O–O or metal–metal bond. A wider search can still find lower ones. A sputtered or ALD film isn't made so, and its structure may differ.", "known_errors": "An initial-state shift can have the wrong sign beside a defect: in our first 450 or so defects, r²SCAN's hole added 0.4 to 1.0 eV at a hydroxyl, and took 0.3 to 1.0 eV from a metal with trapped electrons, 0.2 ± 0.1 from a hydride's metal and 0.1 ± 0.2 from an O beside a vacancy. Beside a charged defect that was alone, with no free carriers, the shifts would be roughly 0.2 eV higher for each positive charge and lower for each negative one, which can be 100% of them, and that isn't added. The few drawn atoms leave the zero of the shifts with a hole unsure by about 0.04 eV, or 8% of a shift of 0.5 eV. In five defects' cells, a cutoff of 600 eV or four k-points moved r²SCAN's shifts by at most 0.01 eV, or 2% of their mean size. Between gases, such shifts were within about 5% of those of PySCF with all electrons, though each metal had only two or three gases. No larger cell was tried, and no second code has repeated a film.", "lab_check": "Against hydroxyls' measured O 1s shifts in eight crystalline hydroxides and oxyhydroxides, r²SCAN's were 14% (0.16 eV) off on average, mostly too small, which passes our bar of 25%. LAK's and HSE06's were 12% off. In amorphous InGaZnO₄, ZnGa₂O₄ and ZnAl₂O₄, seven separations of O 1s from a metal's line, less the same in that metal's own oxide, were 92% (0.23 eV) off in r²SCAN, which misses that bar, though the sources themselves scatter by 0.1 to 0.3 eV. The shifts of metal–metal bonds in GaSe and InSe had the right sign and were 33% too small, but are too few for a test. No shift at a vacancy or a hydride was checked.", "series": "XPS shifts: oxygen vacancies in amorphous InGaZnO₄ (cooled at 270 K/ps)", "cell": {"name": "cell 5, site 145", "atoms_with_no_defect": "In24 Ga24 Zn24 O96", "side_Å": 12.91, "film's_density_g/cm³": 5.75}, "charge": "+2", "metals_about_the_vacant_site_in_the_perfect_film": "In2Ga", "atoms_within_4_Å_of_the_defect_or_described_below,_by_their_numbers_in_this_cell,_xyz_in_Å": "the vacant site: 0.00 0.00 0.00; O 147: 1.41 -1.98 0.59; In 19: 1.60 -1.38 -1.43; O 108: 0.50 2.10 -1.49; In 10: -2.31 -0.36 -1.23; O 133: -1.53 -2.19 -0.67; Zn 52: -0.56 -2.58 0.96; In 6: 1.56 -0.74 2.35; O 127: 0.23 1.02 2.72; Ga 29: 0.25 2.60 1.75; Ga 36: -0.05 1.27 -2.95; O 121: -1.29 -0.12 -2.98; O 165: -0.22 -1.69 2.78; O 93: -2.56 1.68 -1.19; O 142: 1.40 0.01 -3.11; O 155: -1.19 3.11 0.82; O 87: 3.29 -0.11 -1.12; O 104: 1.85 2.92 0.92; O 126: 3.21 0.35 1.84; In 22: 3.41 1.61 0.14; O 156: 0.57 -2.61 -2.68; Ga 42: -2.89 2.46 0.42; Zn 70: -1.25 -0.18 3.60", "atoms": [{"line": "O 1s of atom 127", "is": "the most changed O within 4 Å", "neighbours_(and_how_many_O_each_metal_has)": "Ga at 1.85 Å (4 O), Ga at 1.95 Å (5 O), Zn at 2.10 Å (4 O), In at 2.24 Å (5 O)", "from_the_defect_Å": 2.92, "in_the_perfect_film": "Ga at 1.87 Å (4 O), Zn at 2.06 Å (4 O), Ga at 2.18 Å (5 O), In at 2.23 Å (5 O)", "moved_from_there_Å": 0.09, "initial-state_shift_in_r²SCAN_eV": 1.3, "of_which_the_change_from_the_perfect_film_eV": 0.64, "shift_with_the_hole_eV": {"r²SCAN": 1.4, "LAK": 1.42, "HSE06": 1.47}}, {"line": "Ga 2p of atom 29", "is": "the most changed metal within 4 Å", "neighbours": "O at 1.79, 1.83, 1.85 and 1.99 Å; nearest metal Ga at 2.72 Å", "from_the_defect_Å": 3.15, "in_the_perfect_film": "O at 1.86, 1.86, 1.87, 2.16 and 2.18 Å; nearest metal In at 3.02 Å", "moved_from_there_Å": 1.45, "initial-state_shift_in_r²SCAN_eV": 0.84, "of_which_the_change_from_the_perfect_film_eV": 0.53, "shift_with_the_hole_eV": {"r²SCAN": 0.87, "LAK": 0.85, "HSE06": 0.92}}], "other_atoms_within_4_Å": {"columns": "the atom (and its neighbours), its distance from the defect in Å, its initial-state shift in r²SCAN, and the change in that from the perfect film, in eV", "rows": ["O 147 (In3Zn) 2.50 0.72 0.54", "In 19 (5 O, was 6 O) 2.55 0.41 0.25", "O 108 (InGa, was InGa2) 2.62 -0.35 -0.28", "In 10 (4 O, was 5 O) 2.65 0.65 0.50", "O 133 (In2Zn) 2.76 0.46 0.48", "Zn 52 (4 O) 2.81 0.33 0.27", "In 6 (5 O) 2.92 0.51 0.45", "Ga 36 (4 O) 3.22 -0.04 -0.15", "O 121 (In3Ga, was In2Ga) 3.25 0.38 0.23", "O 165 (InZn3) 3.26 0.33 0.47", "O 93 (InGaZn) 3.28 0.25 0.43", "O 142 (In3Ga) 3.41 0.68 0.17", "O 155 (InGa2) 3.43 0.72 0.44", "O 87 (In3Ga) 3.48 0.49 0.09", "O 104 (InGaZn) 3.57 0.56 0.32", "O 126 (In2Ga) 3.71 -0.04 0.22", "In 22 (5 O) 3.77 0.27 0.28", "O 156 (In3) 3.78 -0.31 0.16", "Ga 42 (4 O) 3.82 0.20 0.16", "Zn 70 (4 O) 3.82 0.80 0.17"]}, "initial-state_shifts_in_r²SCAN_of_the_cell's_95_O": {"mean_change_from_the_perfect_film_of_the_13_within_4_Å_eV": 0.3, "greatest_eV": {"here": 1.47, "at_the_same_sites_in_the_perfect_film": 0.98}, "number_over_+0.8_eV": {"here": 4, "at_the_same_sites_in_the_perfect_film": 1}}, "rough_addition_to_the_shifts_beside_the_defect_if_it_were_alone,_with_no_background_or_free_carriers,_as_a_point_charge_in_the_film's_calculated_static_permittivity_eV": 0.42, "mean_seconds_for_one_hole_on_16_vCPUs,_with_the_last_two_starting_from_r²SCAN's_orbitals": {"the start in PBEsol": 306, "r²SCAN": 436, "LAK": 451, "HSE06": 2476}, "run_times": ["r²SCAN ground state, with core levels and field gradients, in VASP, 2 runs (167 to 168 atoms): 610 to 696 s each on 16 vCPUs (Intel Xeon).", "single points with a core hole in r²SCAN, then LAK, then HSE06, in VASP, 2 runs (167 atoms): 3,637 to 3,703 s each on 16 vCPUs (Intel Xeon).", "LAK ground state, with core levels and field gradients, in VASP (167 atoms): 666 s on 16 vCPUs (Intel Xeon).", "HSE06 ground state, with core levels and field gradients, in VASP (167 atoms): 3,144 s on 16 vCPUs (AMD EPYC)."]}